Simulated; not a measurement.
{"formula": "Mg2SnO4", "space_group": "Imma", "property": "point defect", "of": {"defect": "Sn vacancy"}, "method": {"name": "r²SCAN supercell at one k-point, searched from several starting structures in PBEsol, corrected for its size, and set against HSE06's band edges", "program": "VASP 6.6.1, with our DFT code for the band edges and the permittivity, and pydefect 0.10.1 for the correction"}, "notes": ["Charges from +4 to −4 were calculated, in a supercell of 84 atoms whose images lie 10.5 Å apart. There, at one mean-value k-point, away from Γ, VASP relaxed 74 defect structures with PBEsol, and then, with r²SCAN, the best at each charge that the defect held. A relaxation stops, often at its first step in the second functional, once it is predicted to gain under 4 meV more in the first or 8 meV in the second, and that gain is counted. One that runs out of steps may have up to 50 meV left. The size correction (after Kumagai and Oba) uses a static permittivity of 7.5 to 8.8 by axis.", "Each charge's spin was chosen at a k-point that splits degenerate levels, and in PBEsol unless another came close there, so a higher one may be the true one. Only the nearest neighbours are listed, so longer bonds may be left out.", "The remaining notes are on the crystal's structure and ground state.", "The gap in r²SCAN is typically 20 to 30% too narrow, by our tests."], "caution": "Some of these results are doubtful; see the notes after them.", "structure": {"cell": {"a": 6.046, "b": 6.216, "c": 8.596}, "sites": [["Mg", "4c", 0.25, 0.25, 0.25], ["Mg", "4e", 0, 0.25, 0.6371], ["Sn", "4a", 0, 0, 0], ["O", "8h", 0, 0.0181, 0.2357], ["O", "8i", 0.2334, 0.25, 0.0037]], "relaxed_in": "r²SCAN", "starting_structure": "a calculated one from the Materials Project"}, "values": {"stable_charges": null, "transition_levels": null, "formation_energy_with_fermi_level_at_valence_band_top_eV": null, "formation_energy_with_fermi_level_in_mid_gap_eV": null}, "ground_state": {"method": "r²SCAN", "program": "our DFT code", "energy_above_hull_meV_per_atom": 10, "magnetic_order": "none"}, "notes_on_the_results": {"notes": ["The band edges are HSE06's, by our DFT code, 4.5 eV apart. Aligned by the mean electrostatic potential, HSE06's valence-band top lies 0.81 eV below r²SCAN's, and its conduction-band bottom 0.20 eV above r²SCAN's, whose gap is 3.47 eV with the supercell's settings. These values leave out spin–orbit coupling, which hardly changes the ground state's gap. Unless it is said below, a deep level stays put while those edges move, so its depth changes by that edge's shift.", "The defect's levels aren't settled, since at a charge of −3 a run didn't finish or didn't settle.", "The study goes on without counting those runs of the defect, so none of the numbers below is settled. As the Fermi level rises through the gap, the defect's charge goes from +2 to +1, then −1, then −2, then −3. (+2/+1) lies 0.19 eV above the valence-band top and 4.29 eV below the conduction-band bottom. (+1/−1) lies 1.66 eV above the valence-band top and 2.82 eV below the conduction-band bottom. It takes more than one electron at once, but there the charge 0 lies 0.07 eV higher, so near that a negative U isn't shown. (−1/−2) lies 2.19 eV above the valence-band top and 2.29 eV below the conduction-band bottom. (−2/−3) isn't settled: it comes out 2.96 eV above the valence-band top and 1.52 eV below the conduction-band bottom, but would move towards the trapped hole's level by as much as that one is too deep. The crossing (−2/−4) doesn't depend on that, and lies 3.81 eV above the valence-band top.", "At a charge of −4, its 6 nearest O (at first 2.03 to 2.10 Å away) move about 0.3 Å outwards. At a charge of −2, with two unpaired electrons and 83% of the atoms' spin on two O, its 6 nearest O (at first 2.03 to 2.10 Å away) move about 0.2 Å outwards. At a charge of −1, with three unpaired electrons and 55% of the atoms' spin on two O, its 6 nearest O (at first 2.03 to 2.10 Å away) move about 0.2 Å outwards. At a charge of +1, with one unpaired electron and 74% of the atoms' spin on two O, one O atom nearby moves 2.6 Å, into the empty site, and then has 2 O at 1.40 to 1.52 Å. At a charge of +2, one O atom nearby moves 2.6 Å, into the empty site, and then has 2 O at 1.33 to 1.46 Å. At a charge of −3 the defect has the trapped hole. 88% of its orbital is on one O. The O's 3 bonds to Mg, of 1.86 to 1.95 Å, lengthen by 0.12 Å.", "Formation energy, not settled: 6.86 eV with the Fermi level in mid-gap (5.64 eV at the valence-band top and 0.86 eV at the conduction-band bottom), under the conditions of growth that favour the defect most, with a chemical potential, counted from the element at 0 K, of −3.41 eV for Sn, in equilibrium with O₂ gas at 1000 K and 1 bar and solid MgO from the Materials Project. Under the conditions that favour it least, it costs 3.41 eV more.", "At a charge of −1 the defect can capture an electron from the conduction-band bottom, which frees 2.29 eV. Its luminescence isn't settled, since its levels aren't, so these numbers are only for information. The atoms then move, by 1.0 amu^½ Å in mass-weighted distance, and give 0.58 eV to phonons, so the emission peaks at 1.71 eV. Of that relaxation, 0.33 eV is the correction for the cell's size, mostly for the ions' polarisation beyond it. The motion and its forces are only those within the cell. By the forces that set off that motion, the phonons' mean energy is 61 meV, and so the Huang–Rhys factor is 9.4. That makes the band 0.44 eV wide at half its height in the cold, and 0.49 eV at 300 K. The two states' parabolas cross 1.3 eV up, which is the classical barrier to capture without light. Any error in HSE06's gap passes into these energies.", "At a charge of −2 or above, the vacancy's holes can bond the anions around it in many ways. So further starting structures brought those anions together, or moved one towards the empty site. The most promising new structures, if any, were also relaxed in r²SCAN, and count where it finds them clearly lower. A still lower one isn't ruled out. That near the valence-band top, and at so high a charge, (+2/+1) may not lie in the gap at all, given the error of the correction for the cell's size.", "These further numbers aren't settled. A state at a charge of +3 isn't counted, since this method can't put a further, loosely held hole on the same footing as the trapped first one. If it is counted, then by r²SCAN's own states, at +4, +3, +2, +1, 0, −1, −2 and −4, without the trapped one, (+3/+2) lies 0.06 eV above the valence-band top.", "The remaining notes are on the crystal's structure and ground state.", "The crystal lies 10 meV per atom above another structure of this formula, one from Alexandria in space group P4_122."], "on_the_method": {"known_error": "This sort of defect wasn't checked systematically, but donors' levels deeper than 0.1 eV were 0.4 eV from measured ones on average, and anion vacancies' 0.6 eV; formation energies were 0.5 eV off for Schottky and Frenkel pairs, nearly all in halides, and a like calculation of neutral oxygen vacancies was 0.8 eV off."}}, "run_times": {"this_property": ["Our DFT code, r²SCAN single point (14 atoms, 4×4×4 k-mesh): 9 s on 4 vCPUs (AMD EPYC).", "Our DFT code, HSE06 single point with band energies (14 atoms, 3×3×3 k-mesh, bands at 1 k-point): 14 s on 16 vCPUs (AMD EPYC).", "Our DFT code, r²SCAN single point with band energies (14 atoms, 5×5×5 k-mesh, bands at 4 k-points): 11 s on 4 vCPUs (AMD EPYC).", "Our DFT code, r²SCAN DFPT Γ-point phonons, permittivity and Born charges with their ground state (14 atoms, 4×4×4 k-mesh, further k-points of its own for the field's response): 23 s on 16 vCPUs (AMD EPYC).", "pydefect, finite-size charge corrections, 79 runs: 2 to 4 s each on 4 vCPUs, summing to 3.1 min.", "Its runs, timed or not, include those on the perfect crystal, and any on an element, but not those behind its hull of competing phases."]}}